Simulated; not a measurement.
{"formula": "C18H10Cl2O2S2", "space_group": "P-1", "property": "relaxed structure and formation energy", "method": {"name": "r²SCAN+rVV10", "program": "dft", "known_error": "On molecular and organic crystals with hydrogen in our tests, none with a Hubbard U, it put 14 formation energies 0.1 eV per atom below their measured enthalpies, and made volumes 5% too small, on average. Its competing phases and elements may have used any of our builds. Put on one zero, their energies agreed within 0.13 meV per atom in nine of ten, but about one magnetic run in fifty ended in another state."}, "notes": ["A learned potential took the relaxation's first steps, and DFT finished it. No distortion of lower symmetry was looked for, except any that an order of spins or orbitals brings, so the crystal may be unstable against one.", "The hull is built from a list of measured and predicted phases of these elements, in the same method. Most of those were relaxed by a learned potential and then loosely by DFT, which in a few left the potential's cell as it was.", "The formation energy leaves out zero-point energy, which matters with so much hydrogen.", "The cohesive energy is relative to free atoms, and not to free molecules.", "An organic compound can lie far above the hull and still keep, since its bonds change only over high barriers.", "The groups are judged by their atoms' distances, and leave out bonds to metals.", "A label such as C1 counts that element's sites, in the structure's order.", "The formation energy is relative to graphite, H₂ molecules, O₂ molecules, orthorhombic S₈ and Cl₂ molecules.", "Our list of phases has no other structure of this formula, so none was compared."], "caution": "Some of these results are doubtful; see the notes after them.", "values": {"formation_energy_eV_per_atom": -0.105, "energy_above_hull_meV_per_atom": 218, "cohesive_energy_eV_per_atom": 5.3, "band_gap_eV": 1.41, "gap_is_direct": false, "least_direct_gap_eV": 1.42, "density_g_per_cm3": 1.77, "volume_Å3_per_atom": 10.84, "magnetic_order": "none", "covalent_groups_of_non_metals_per_formula_unit": {"C18H10Cl2O2S2": 1}, "dimensions_of_bonding": 0, "is_polar": false, "nearest_neighbours_Å": {"C–H": 1.08, "C–O": 1.23, "C–C": 1.36, "C–S": 1.73, "C–Cl": 1.74}, "neighbours": {"C1 and C5": "3 C at 1.39 to 1.49 Å", "C2": "3 H at 1.09 Å and 1 C at 1.49 Å", "C3 and C6": "1 H at 1.08 Å and 2 C at 1.39 Å (C–C–C 116 to 120°)", "C4 and C9": "2 C at 1.36 to 1.49 Å (122° apart) and 1 S at 1.73 to 1.76 Å", "C7": "2 C at 1.39 Å (123° apart) and 1 Cl at 1.74 Å", "C8": "1 O at 1.23 Å and 2 C at 1.46 and 1.49 Å", "H1, H2, H3, H4 and H5": "1 C at 1.08 to 1.09 Å", "O": "1 C at 1.23 Å", "S": "2 C at 1.73 and 1.76 Å (91° apart)", "Cl": "1 C at 1.74 Å"}, "lowest_mixture_of_other_formulas": [{"formula": "C", "share_of_atoms": 0.5}, {"formula": "(H3O)Cl", "space_group": "R3m", "share_of_atoms": 0.294, "formation_energy_eV_per_atom": -0.969, "structure_is_from": "the Materials Project"}, {"formula": "CH4", "space_group": "I-43m", "share_of_atoms": 0.147, "formation_energy_eV_per_atom": -0.258, "structure_is_from": "the Materials Project"}, {"formula": "S", "share_of_atoms": 0.059}], "energy_above_that_mixture_meV_per_atom": 218}, "measured": ["Measured at 130 K: a = 3.861 Å, b = 8.825 Å, c = 11.232 Å, α = 94.97°, β = 92.24° and γ = 90.97° (Sakthidharan et al., Acta Crystallographica B, 2021; COD 2108740). The relaxed volume is 3.3% smaller. In the measured cell, the relaxed fractional coordinates put every atom but H within 0.06 Å of its measured place, and every H within 0.18 Å. A measured place of H is often rough, above all where it was found with X-rays, which hardly see H and put it too near the atom that it is bonded to.", "Measured: optical gap 2.08 eV (295 K, optical spectroscopy).", "Measured: volume 11.20 Å³/atom (130 K, diffraction)."], "structure": {"cell": {"a": 3.798, "b": 8.729, "c": 11.168, "alpha": 95.39, "beta": 91.88, "gamma": 90.37}, "sites": [["C", "2i", 0.0189, 0.1292, 0.2558], ["C", "2i", 0.0512, 0.9855, 0.3176], ["C", "2i", 0.0766, 0.5948, 0.8589], ["C", "2i", 0.0906, 0.4072, 0.2533], ["C", "2i", 0.1403, 0.2724, 0.3105], ["C", "2i", 0.1407, 0.8737, 0.8586], ["C", "2i", 0.1843, 0.7378, 0.9131], ["C", "2i", 0.3315, 0.3024, 0.4258], ["C", "2i", 0.411, 0.4699, 0.4495], ["H", "2i", 0.0632, 0.1124, 0.7384], ["H", "2i", 0.0845, 0.0026, 0.5973], ["H", "2i", 0.1223, 0.4909, 0.9026], ["H", "2i", 0.2353, 0.9815, 0.9046], ["H", "2i", 0.3247, 0.9605, 0.341], ["O", "2i", 0.4273, 0.2102, 0.4962], ["S", "2i", 0.2575, 0.576, 0.3352], ["Cl", "2i", 0.3783, 0.7472, 0.0567]], "relaxed_in": "r²SCAN+rVV10", "before_relaxation": {"source": "a measured one from the Crystallography Open Database", "space_group": "P-1", "cell": {"a": 3.861, "b": 8.825, "c": 11.232, "alpha": 94.97, "beta": 92.24, "gamma": 90.97}, "sites": [["C", "2i", 0.0212, 0.1313, 0.2568], ["C", "2i", 0.0632, 0.9874, 0.3172], ["C", "2i", 0.0817, 0.5951, 0.8568], ["C", "2i", 0.0879, 0.4063, 0.2551], ["C", "2i", 0.1397, 0.2732, 0.3113], ["C", "2i", 0.1413, 0.871, 0.8561], ["C", "2i", 0.1882, 0.736, 0.9102], ["C", "2i", 0.3327, 0.3034, 0.4265], ["C", "2i", 0.4117, 0.47, 0.4499], ["H", "2i", 0.0291, 0.0989, 0.7361], ["H", "2i", 0.0635, 0.0054, 0.6087], ["H", "2i", 0.122, 0.5042, 0.8942], ["H", "2i", 0.2209, 0.9649, 0.8965], ["H", "2i", 0.3096, 0.9724, 0.3359], ["O", "2i", 0.4293, 0.2121, 0.4962], ["S", "2i", 0.2545, 0.5749, 0.3355], ["Cl", "2i", 0.3861, 0.7454, 0.0528]]}}, "notes_on_the_results": {"notes": ["The strongest bonds, judged by their lengths, form separate C₁₈H₁₀O₂S₂Cl₂ groups, and the shortest contact between those is H–H at 2.24 Å. Between atoms other than H it is C–C at 3.37 Å.", "No moments survive from a start with parallel spins.", "The band gap is indirect, from a point near k = (0.07, 0.11, −0.22) to the zone-boundary point k = (0, 0.5, 0). The least direct gap lies at the zone-boundary point k = (0, 0.5, 0). Here k is in the reciprocal axes of the conventional cell.", "In our tests on crystals of molecules, so narrow a gap in r²SCAN+rVV10 was typically 25 to 40% narrower than HSE06's, which may itself be too narrow."]}, "run_times": {"relaxation_and_ground_state": ["The learned potential PET-MAD, first guess at the structure, which DFT may not use (34 atoms): 18 s on 4 vCPUs (Intel Xeon).", "r²SCAN+rVV10 single point (34 atoms, 24 k-points, spin-polarised): 12 s on 16 vCPUs (AMD EPYC).", "r²SCAN+rVV10 relaxation, 3 runs (34 atoms): from 9 s (24 k-points, 2 steps) to 30 s (24 k-points, 13 steps) on 16 vCPUs (AMD EPYC), summing to 56 s.", "r²SCAN+rVV10 single point with band energies, 3 runs (34 atoms, 24 k-points): from 6 s (bands at 39 k-points) to 10 s (bands at 131 k-points) on 16 vCPUs (AMD EPYC), summing to 24 s.", "Together these used 26 vCPU-minutes."]}}